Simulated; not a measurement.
{"formula": "YBi3Ru4O14", "space_group": "R-3m", "property": "magnetocrystalline anisotropy and orbital moments", "method": {"name": "r²SCAN with spin–orbit coupling, by second variation with a local stand-in for r²SCAN's exchange–correlation kernel in the spins' response", "program": "dft", "known_error": "On 20 ferromagnetic metals in our tests, given their measured structures and orders, it had the measured easy direction for 15 and the anisotropy constant within a factor of two for 10, but another order can reverse its sign."}, "notes": ["These values belong to the calculated collinear order, which may well not be the real one, and another order would have others.", "The finest k-mesh has 1,000 points, with 152 empty bands and a smearing of 0.1 eV.", "The remaining notes are on the crystal's structure and ground state.", "Without a U, r²SCAN can turn an insulating oxide or halide with moments into a metal.", "The magnetic orders were compared without spin–orbit coupling, which is strong on Ru, and can change which is lowest.", "r²SCAN can give a metal moments that are too large, or that the real one lacks, and can choose the wrong order."], "caution": "The crystal's structure or ground state is in some doubt; see the notes after the results.", "values": {"anisotropy_constant_MJ_per_m3": null}, "structure": {"cell": {"a": 7.245, "c": 17.956}, "sites": [["Y", "3a", 0, 0, 0], ["Bi", "9d", 0.5, 0, 0.5], ["Ru", "3b", 0, 0, 0.5], ["Ru", "9e", 0.5, 0, 0], ["O", "6c", 0, 0, 0.1201], ["O", "18h", 0.1357, 0.8643, 0.4428], ["O", "18h", 0.1377, 0.8623, 0.6934]], "relaxed_in": "r²SCAN", "starting_structure": "a calculated one from the Materials Project"}, "ground_state": {"method": "r²SCAN", "program": "dft", "energy_above_hull_meV_per_atom": 8, "magnetic_order": "ferrimagnetic", "kind_of_order_is_decided_in_this_method": false}, "notes_on_the_results": {"notes": ["None of the figures below is given as a value, since it is an oxide or a halide that comes out as a metal, which is often false and then spoils the anisotropy.", "Spin–orbit coupling is added to the collinear state by second variation. In r²SCAN the spin moments within atomic spheres are Ru1 −0.93; Ru2 1.07 and −0.97; O2 −0.01 and −0.11; O3 0.11 and 0.02 μB.", "The easiest direction comes out as [1 0.13 0.06]. Spins along [0.57 1 −0.40] cost 1.55 meV per magnetic atom more, and along [0.28 1 0.30], the hardest, 2.82. The barrier between the first two is K = 3.64 MJ/m³, to within about 0.78 from the k-points and their smearing. The order has less symmetry than the crystal, and these directions are for one of its domains.", "Orbital moments within atomic spheres, in second variation, with the spins along [1 0.13 0.06] and then along [0.57 1 −0.40], and positive where parallel to the atom's spin: Ru1 0.052 and −0.014; Ru2 0.026 and 0.053 μB.", "In the calculated order, spins are opposed in 2/3 of the Ru2–Ru2 pairs at 3.62 Å and in 2/3 of the Ru1–Ru2 pairs at 3.65 Å. An element's sites are numbered as they come in the structure. The real crystal's pattern can be another.", "The remaining notes are on the crystal's structure and ground state.", "The magnetic order is undecided, since the lowest states are too close to rank with confidence.", "A distortion to a lower symmetry shifts atoms by up to 0.02 Å, which is averaged out in the structure that is given."]}, "run_times": {"this_property": ["r²SCAN single point with force-theorem magnetic anisotropy, 2 runs (22 atoms, 5×5×5 k-mesh, spin-polarised): 2.1 min and 8.1 min (10×10×10 k-mesh for the non-self-consistent bands) on 16 vCPUs (AMD EPYC).", "pymatgen, Ewald sums of magnetic dipoles: 2 s on 4 vCPUs (AMD EPYC).", "Together these used 2.7 vCPU-hours."]}}